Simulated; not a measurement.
{"formula": "Zr2Fe7", "space_group": "C2/m", "property": "relaxed structure and formation energy", "method": {"name": "r²SCAN", "program": "dft", "known_error": "On magnetic metals in our tests, it missed measured formation enthalpies by 0.08 eV per atom and volumes by 2% on average. Its competing phases and elements may have used any of our builds. Put on one zero, their energies agreed within 0.13 meV per atom in nine of ten, but about one magnetic run in fifty ended in another state."}, "notes": ["A learned potential took the relaxation's first steps, and DFT finished it. No distortion of lower symmetry was looked for, except any that an order of spins or orbitals brings, so the crystal may be unstable against one.", "The hull is built from a list of measured and predicted phases of these elements, in the same method. Most of those were relaxed by a learned potential and then loosely by DFT, which in a few left the potential's cell as it was.", "In our tests the cohesive energies of 22 transition metals missed by 0.4 eV per atom on average, and a compound carries its elements' errors in proportion.", "The states at the Fermi level are averaged over about 0.1 eV.", "A label such as Fe1 counts that element's sites, in the structure's order.", "The formation energy is relative to ω-Zr (lower in r²SCAN than its usual form) and ferromagnetic bcc Fe.", "Our list of phases has no other structure of this formula, so none was compared.", "r²SCAN puts the magnetic metals Cr, Fe and Co too low in energy beside many of their compounds, so one that has been made can seem unstable, most of all where that element is among its competing phases. In our tests, the formation energies of CoSb, Co₂P, Zr₂Co, HfCo₂, FeGe, FeSi and Cr₃Si lay about 0.1 to 0.2 eV per atom above measured ones, but those of Pt's alloys with Cr or Fe (CrPt₃, FePt, FePt₃ and Fe₃Pt) lay about as far below.", "r²SCAN can give a metal moments that are too large, or that the real one lacks, and can choose the wrong order."], "values": {"formation_energy_eV_per_atom": -0.113, "energy_above_hull_meV_per_atom": 29, "cohesive_energy_eV_per_atom": 5.01, "band_gap_eV": 0.0, "states_at_fermi_level_per_eV_per_atom": 0.57, "unenhanced_sommerfeld_coefficient_mJ_per_K2_per_mol_of_atoms": 1.35, "density_g_per_cm3": 7.55, "volume_Å3_per_atom": 14.01, "magnetic_order": "ferrimagnetic", "kind_of_order_is_decided_in_this_method": true, "net_moment_μB_per_formula_unit": 15.57, "dimensions_of_bonding": 3, "is_polar": false, "nearest_neighbours_Å": {"Fe–Fe": 2.43, "Zr–Fe": 2.85}, "neighbours": {"Zr": "14 Fe at 2.85 to 2.92 Å and 2 Zr at 3.19 and 3.39 Å", "Fe1": "8 Fe (4 at 2.44 and 4 at 2.54 Å) and 4 Zr (2 at 2.90 and 2 at 2.91 Å) [icosahedron]", "Fe2": "8 Fe (2 at 2.43, 2 at 2.44 and 4 at 2.54 Å) and 4 Zr (2 at 2.91 and 2 at 2.92 Å) [icosahedron]", "Fe3": "8 Fe at 2.49 to 2.82 Å and 4 Zr at 2.85 to 2.90 Å"}, "lowest_mixture_of_other_formulas": [{"formula": "ZrFe5", "space_group": "F-43m", "share_of_atoms": 0.667, "formation_energy_eV_per_atom": -0.113, "structure_is_by_analogy": true}, {"formula": "ZrFe2", "space_group": "Fd-3m", "share_of_atoms": 0.333, "formation_energy_eV_per_atom": -0.199, "structure_is_from": "the Materials Project"}], "energy_above_that_mixture_meV_per_atom": 29}, "structure": {"cell": {"a": 4.852, "b": 8.47, "c": 6.359, "beta": 105.22}, "sites": [["Zr", "4i", 0.4095, 0, 0.7403], ["Fe", "2a", 0, 0, 0], ["Fe", "4e", 0.25, 0.25, 0], ["Fe", "8j", 0.1186, 0.1666, 0.345]], "relaxed_in": "r²SCAN", "before_relaxation": {"source": "a calculated one, made by putting other elements into a structure from the Materials Project or the Crystallography Open Database and relaxing it with the learned potential PET-OMat", "space_group": "C2/m", "cell": {"a": 4.814, "b": 8.344, "c": 6.306, "beta": 104.37}, "sites": [["Zr", "4i", 0.4086, 0, 0.7381], ["Fe", "2a", 0, 0, 0], ["Fe", "4e", 0.25, 0.25, 0], ["Fe", "8j", 0.1183, 0.168, 0.346]]}}, "notes_on_the_results": {"notes": ["The relaxed crystal is itself among the listed phases, one built by analogy with a form of Zr₂Ni₇."]}, "run_times": {"relaxation_and_ground_state": ["r²SCAN single point (9 atoms, 81 k-points, spin-polarised): 41 s on 4 vCPUs (AMD EPYC).", "r²SCAN single point (9 atoms, 300 k-points, spin-polarised, light settings): 19 s on 16 vCPUs (AMD EPYC).", "r²SCAN relaxation, 3 runs (spin-polarised): from 23 s (9 atoms, 324 k-points, 7 steps) to 70 s (18 atoms, 144 k-points, 6 steps) on 16 vCPUs, summing to 2.2 min.", "r²SCAN single point (9 atoms, 300 k-points, light settings): 14 s on 4 vCPUs (AMD EPYC).", "r²SCAN single point, 16 runs (spin-polarised): from 9 s (9 atoms, 300 k-points, light settings) to 44 s (18 atoms, 384 k-points) on 16 vCPUs, summing to 4.5 min.", "r²SCAN single point with band energies, 2 runs (9 atoms, 700 k-points, spin-polarised): 24 s (bands at 255 k-points) and 29 s (bands at 254 k-points) on 16 vCPUs (AMD EPYC).", "Together these used 2.2 vCPU-hours."]}}